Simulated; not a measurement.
{"formula": "Mg4NiIn", "space_group": "C2/c", "property": "orbital make-up of the electronic states", "method": {"name": "r²SCAN, with Löwdin's projections of the states", "program": "our DFT code", "known_error": "In our tests on 61 crystals, our DFT code and VASP agreed within 0.05 eV on a centre and 1 point on a share nine times in ten, but another choice of orbitals often changes a share by 10 to 60% of itself, and typically moves a centre by 0.1 eV, or by 0.3 for an early metal's d and 0.7 for a metal's p."}, "notes": ["Our DFT code projects the states on free atoms' orbitals, made orthogonal by Löwdin's method, and our own script averages over energy, so counts and shares are approximate.", "A shell's centre is the mean energy of the middle 80% of its filled states, over all its element's atoms, and its marks are the means around their 10% and 90% points. Its count includes its share of the bonds, so a formally empty shell has one too.", "Energies are from the Fermi level, and states are counted down to −12 eV, or −17 for In 5s and In 5p. A shell may have gaps between its marks, so its centre is a mean and needn't be a level. Weight in a distant band can pull a mark far out, and the centre too.", "Densities of states are of both spins, and are converged to about 5%, except beside narrow peaks and in dips. Those at the Fermi level are averaged over about 0.1 eV, so beside a steep edge they take in its tail.", "These states are calculated without spin–orbit coupling, which would split In 5p."], "caution": "Some of these results are doubtful; see the notes after them.", "values": {"filled_shells": {"Ni 3d": {"electrons_per_atom": 9.1, "centre_eV": -1.64, "lower_mark_eV": -2.6, "upper_mark_eV": -0.8}, "In 5s": {"electrons_per_atom": 1.7, "centre_eV": -5.71, "lower_mark_eV": -7.7, "upper_mark_eV": -2.1}, "In 5p": {"electrons_per_atom": 3.6, "centre_eV": -2.38, "lower_mark_eV": -4.9, "upper_mark_eV": -0.5}}, "states_at_the_fermi_level_per_eV_per_atom": 0.39, "mean_states_per_eV_per_atom_in_ranges_from_the_fermi_level": {"−1.5 to 0 eV": 0.74, "−0.3 to 0 eV": 0.37, "0 to 0.3 eV": 0.38, "0 to 1.5 eV": 0.36}, "shares_at_the_fermi_level_percent": {"In 5p": 30, "Ni 3d": 16, "In 5s": 3, "the rest": 51}, "states_at_the_fermi_level_per_eV_per_atom_of_its_element": {"Ni 3d": 0.38, "In 5s": 0.07, "In 5p": 0.69}}, "structure": {"cell": {"a": 8.023, "b": 12.422, "c": 5.194, "beta": 109.35}, "sites": [["Mg", "8f", 0.1095, 0.1677, 0.0582], ["Mg", "8f", 0.221, 0.4234, 0.3556], ["Ni", "4e", 0, 0.0022, 0.25], ["In", "4e", 0, 0.6293, 0.25]], "relaxed_in": "r²SCAN", "starting_structure": "a calculated one from the Alexandria database"}, "ground_state": {"method": "r²SCAN", "program": "our DFT code", "energy_above_hull_meV_per_atom": 14, "magnetic_order": "none"}, "notes_on_the_results": {"notes": ["Within 1.5 eV of the Fermi level the density of states, per eV and atom and averaged over about 0.1 eV, is highest (1.53) at the lower end of that range. Within 1.5 eV of the Fermi level it is lowest (0.29) at +1.10 eV.", "The rest of the states lies in shells that aren't named, such as most elements' outer s, or in no orbital, as between the atoms. At the Fermi level it is so large that the named shells are a poor description. Most metals' empty p shells aren't projected on, so their neighbours' counts and shares take in part of that weight.", "The remaining notes are on the crystal's structure and ground state.", "The crystal lies 14 meV per atom above another structure of this formula, one from Alexandria in space group Immm."]}, "run_times": {"this_property": ["Our DFT code, r²SCAN single point with density of states (12 atoms, 252 k-points, 1,400-point k-mesh for the density of states): 31 s on 16 vCPUs (AMD EPYC)."]}}